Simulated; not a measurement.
{"material": "Fd-3m Ti₂C(100) on R32 Ni₃Se₂(10-11)", "family": "joints between two conductors", "design": {"substrate": "Ni3Se2", "film": "Ti2C", "fit": 1}, "method": "One abrupt interface between two stoichiometric slabs in vacuum, at 0 K, with the film strained to the substrate. Indices are on the axes of each space group's standard setting. Each crystal was relaxed beforehand in r²SCAN+rVV10 in VASP. The learned potential PET-MAD ranked its faces and endings, and with D3 chose the arrangement, and but for magnetic metals and some other magnets set the film's thinning and inner displacements and each slab's far face, which DFT holds as they are. r²SCAN+rVV10 in our DFT code (PAW, 480 eV, dipole correction) relaxed up to 6 Å on each side of the interface, and the same atoms of each slab alone, for up to three pairs of endings. The values are those of the pair with the highest work of separation less the cost of its two cuts, which is the potential's less what the bare slabs gain in DFT.", "check_against_measurements": {"summary": "The works were compared with published values for 30 pairs. The 6 pairs of solid elements, whose values rest on estimated surface energies, were 0.27 J/m² off (root mean square), but the 24 of a metal on a carbide, nitride or boride, mostly measured as liquid drops and then raised by 28% (the median by which the solid metals' calculated surface energies exceed their liquids' measured surface tensions), were 1.3 J/m² too high on average, and their differences hardly beat predicting none (1.15 against 1.26 J/m²). The work functions of 41 faces, nearly all of elements, were 0.31 eV off, and 0.11 eV too low on average. Works between other compounds, and the distance, are unchecked. About a fifth of the library was added after this comparison: most of its magnets, ordered alloys and semimetals, every crystal of over 24 atoms, and those with Pr, Nd or a noble gas.", "properties": {"work of separation": {"bar": "missed, with an error in a change of 1.18 J/m², against a bar of 0.45 and 1.44 for predicting no change", "least_change_taken_as_resolved": "1.45 J/m²"}, "contact potential": {"bar": "missed, with an error in a change of 0.41 eV, against a bar of 0.30 and 0.82 for predicting no change", "least_change_taken_as_resolved": "0.45 eV"}}}, "warnings": ["Nothing tests how far the two crystals would react in time, or whether this interface could be grown. Other faces, endings or oxygen contents can give very different values."], "substrate": {"formula": "Ni3Se2", "space_group": "R32", "lattice_lengths_A": [5.96, 5.96, 7.173], "face": "(10-11)", "cells_in_the_ending": 1, "outer_planes_before_relaxing": "NiSe, Ni at 1.1 Å, NiSe at 2.1 Å", "on_the_relaxed_bare_face": "each element's outermost atom lies at a depth of 0.0 Å for Se and 0.3 Å for Ni", "bare_work_function_eV": 4.63}, "film": {"formula": "Ti2C", "space_group": "Fd-3m", "lattice_lengths_A": [8.612, 8.612, 8.612], "face": "(100)", "cells_in_the_ending": 1, "outer_planes_before_relaxing": "Ti₄C₂, Ti₄C₂ at 2.2 Å", "on_the_relaxed_bare_face": "each element's outermost atom lies at a depth of 0.0 Å for C and 0.2 Å for Ti", "note": "The lattice lengths are the unstrained crystal's, and the bare levels the strained film's.", "bare_work_function_eV": 4.0}, "fit": "1 cell of Ti₂C(100) on 2 of Ni₃Se₂(10-11), with [01-1] along [10-1-2], in 35.1 Å² and 66 atoms; the film is strained by −2.1% and −3.3% in the plane and +2.8% along its normal", "values": {"work_of_separation_J_per_m2": 2.55, "shortest_distance_across_A": 1.95, "contact_potential_eV": -0.63}, "standard_errors": {}, "definitions": {"work_of_separation_J_per_m2": "The energy to part the interface into two relaxed slabs, with the film still strained.", "shortest_distance_across_A": "The shortest distance between an atom of the substrate and one of the film.", "contact_potential_eV": "The film's work function less the substrate's, on the bare faces that join."}, "search": ["the learned potential PET-MAD, with D3's dispersion, relaxed 32 placings, and has a work of separation of 3.06 J/m² for this one", "Ni₃Se₂ ends, before relaxing and in one cell of its face, in NiSe, Ni at 1.1 Å, NiSe at 2.1 Å", "Ti₂C ends, before relaxing and in one cell of its face, in Ti₄C₂, Ti₄C₂ at 2.2 Å"], "other_endings": [], "bonding": "shortest distance across 1.95 Å (C–Ni, the film's atom first); contacts within 1.17 times their covalent radii and 0.7 Å of both atoms' shortest: C–Ni 2.8 per nm² at 1.95 Å, Ti–Se 17.1 per nm² at 2.51–3.19 Å, Ti–Ni 19.9 per nm² at 2.63–3.20 Å", "structure": {"cell_A": [[4.142, 4.19, 0.0], [-4.238, 4.19, 0.0], [0.0, 0.0, 38.4]], "symbols": "Se Ni Ni Ni Se Se Ni Ni Ni Se Se Ni Ni Ni Se Se Ni Ni Ni Se Se Ni Ni Ni Se Se Ni Ni Ni Se Ti Ti C C Ti Ti Ti Ti C C Ti Ti Ti Ti C C Ti Ti Ti Ti C C Ti Ti Ti Ti C C Ti Ti Ti Ti C C Ti Ti", "substrate_atoms": 30, "positions_from_the_learned_potential_A": [[-3.29, 5.05, 7.36], [-0.04, 7.13, 7.67], [-1.19, 5.08, 8.51], [0.93, 4.16, 9.6], [-1.25, 7.19, 9.63], [1.02, 1.04, 11.65], [-0.14, 7.29, 11.68], [-1.15, 5.18, 12.72], [0.94, 4.15, 13.76], [3.02, 3.07, 13.79], [-3.18, 5.21, 15.83], [-0.09, 7.33, 15.82], [-1.12, 5.15, 17.01], [-3.26, 4.24, 18.07], [2.89, 3.08, 17.72], [0.9, 5.05, 7.36], [0.01, 2.94, 7.67], [3.0, 5.08, 8.51], [-3.26, 4.16, 9.6], [-1.21, 3.0, 9.63], [0.97, 5.23, 11.65], [-0.09, 3.1, 11.68], [3.04, 5.18, 12.72], [-3.23, 4.14, 13.74], [-1.15, 3.06, 13.81], [0.95, 5.23, 15.85], [-0.06, 3.12, 15.91], [3.02, 5.22, 16.96], [0.91, 4.29, 18.21], [-1.09, 2.97, 18.08], [0.78, 4.33, 30.87], [-1.21, 2.31, 30.88], [-1.27, 4.36, 31.03], [0.84, 2.27, 31.04], [-3.33, 4.4, 30.85], [-1.33, 6.42, 30.84], [0.85, 2.26, 28.82], [-1.28, 4.37, 28.82], [-1.3, 6.45, 28.76], [-3.36, 4.37, 28.76], [0.78, 6.48, 28.7], [2.94, 4.34, 28.7], [-3.38, 4.35, 26.65], [-1.28, 6.48, 26.65], [2.92, 4.36, 26.58], [0.8, 6.45, 26.58], [0.84, 4.38, 26.48], [-1.26, 2.25, 26.48], [0.82, 6.44, 24.47], [2.9, 4.39, 24.47], [-1.25, 2.26, 24.36], [0.82, 4.36, 24.38], [0.81, 2.29, 24.28], [-1.25, 4.33, 24.3], [0.81, 4.36, 22.27], [-1.23, 2.3, 22.24], [-1.28, 4.37, 22.2], [0.84, 2.28, 22.17], [-3.35, 4.39, 22.09], [-1.32, 6.45, 22.23], [0.95, 2.29, 20.06], [-1.27, 4.48, 20.09], [-1.21, 6.5, 20.21], [-3.34, 4.41, 19.99], [0.77, 6.47, 19.81], [2.99, 4.34, 19.89]], "relaxed_positions_A": [[-3.29, 5.05, 7.36], [-0.04, 7.13, 7.67], [-1.19, 5.08, 8.51], [0.93, 4.16, 9.6], [-1.25, 7.19, 9.63], [1.02, 1.04, 11.65], [-0.14, 7.29, 11.68], [-1.15, 5.18, 12.72], [0.93, 4.15, 13.76], [3.02, 3.08, 13.78], [-3.19, 5.23, 15.85], [-0.09, 7.35, 15.81], [-1.11, 5.17, 17.01], [-3.25, 4.28, 18.08], [2.91, 3.11, 17.71], [0.9, 5.05, 7.36], [0.01, 2.94, 7.67], [3.0, 5.08, 8.51], [-3.26, 4.16, 9.6], [-1.21, 3.0, 9.63], [0.97, 5.23, 11.65], [-0.09, 3.1, 11.68], [3.04, 5.18, 12.72], [-3.24, 4.15, 13.74], [-1.16, 3.07, 13.81], [0.96, 5.25, 15.83], [-0.05, 3.13, 15.91], [3.02, 5.25, 16.94], [0.92, 4.27, 18.18], [-1.1, 3.0, 18.07], [0.79, 4.34, 30.96], [-1.2, 2.32, 30.97], [-1.26, 4.37, 31.12], [0.85, 2.29, 31.13], [-3.32, 4.41, 30.94], [-1.32, 6.44, 30.93], [0.87, 2.27, 28.9], [-1.27, 4.39, 28.9], [-1.29, 6.47, 28.85], [-3.35, 4.38, 28.85], [0.79, 6.49, 28.79], [2.95, 4.36, 28.79], [-3.37, 4.36, 26.74], [-1.27, 6.49, 26.74], [2.93, 4.38, 26.67], [0.81, 6.47, 26.67], [0.85, 4.39, 26.57], [-1.25, 2.27, 26.57], [0.83, 6.45, 24.54], [2.9, 4.4, 24.54], [-1.24, 2.29, 24.44], [0.83, 4.37, 24.45], [0.83, 2.3, 24.34], [-1.25, 4.35, 24.35], [0.83, 4.38, 22.32], [-1.23, 2.3, 22.31], [-1.27, 4.38, 22.24], [0.85, 2.29, 22.21], [-3.34, 4.4, 22.14], [-1.31, 6.45, 22.28], [0.95, 2.3, 20.09], [-1.26, 4.47, 20.13], [-1.19, 6.53, 20.26], [-3.33, 4.41, 20.03], [0.77, 6.47, 19.8], [3.0, 4.36, 19.88]], "largest_force_eV_per_A": 0.017}, "run_times": ["structure search with the learned potential PET-MAD and D3 (66 atoms): 97 s on 16 vCPUs (Intel Xeon).", "r²SCAN+rVV10 relaxation of a slab in our DFT code, 3 runs (30 to 66 atoms): 66 to 320 s each on 16 vCPUs (AMD EPYC, Intel Xeon).", "r²SCAN+rVV10 single point of a slab in our DFT code, 3 runs (30 to 66 atoms): 28 to 179 s each on 16 vCPUs (AMD EPYC, Intel Xeon)."]}